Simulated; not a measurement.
{"material": "monolayer PtSe₂ on TiC(100)", "family": "contacts to monolayer semiconductors", "design": {"channel": "PtSe2", "contact": "TiC", "face": null}, "system": "monolayer PtSe₂ on TiC(100)", "channel": "PtSe₂", "contact": "TiC", "contact_structure": "rock salt", "contact_face": "(100)", "method": "One unstrained sheet on a slab of the contact, relaxed in r²SCAN+rVV10 by our DFT code, with 0.1 eV of Gaussian smearing, from a structure that the learned potential PET-MAD had chosen and relaxed. The free sheet's HSE06 band edges, with spin–orbit shifts from r²SCAN in VASP, are placed by the electrostatic potential at the sheet's innermost atoms. The values are the cells' weighted mean.", "check_against_measurements": {"summary": "Against published spectra of 18 monolayers on clean conductors (such as those of Bruix et al.), hole barriers were 0.20 eV off (root mean square, and 0.64 at worst), and the change from one channel to another 0.13 eV off, while three monolayer transistors' electron barriers (Xing et al. and Liu et al.) were 0.16 to 0.63 eV under the calculated ones. The change from one contact to another is much less sure: in those spectra it was 0.23 eV off, no better than predicting no change (0.20), and in devices, mostly of thicker flakes that were calculated as one sheet, it was 0.34 eV off against 0.42, a gain that rests on one laboratory's series, with only 5 of 14 large calculated changes measured at half their size or more. One more measured contact gave no result, as its relaxation didn't settle. A later comparison, with one spectrum each of MoSSe, WSSe, PtTe₂, phosphorene, arsenene and PbI₂ (such as that of Sakano et al.), was worse: their hole barriers were 0.38 eV off (0.73 for phosphorene), and a change of channel 0.41 eV, against 0.73 for predicting none. Beyond those, only the dichalcogenides of Mo and W, PtSe₂, InSe and GaSe were compared. The other properties, the metallic compounds and most of the other contacts weren't.", "properties": {"electron barrier": {"bar": "missed, with an error of 0.23 eV in a change of contact in spectra, against 0.20 for predicting no change, though it met the bar in devices and, over all the spectra, for a change of channel", "least_change_taken_as_resolved": "0.45 eV"}, "hole barrier": {"bar": "missed, with an error of 0.23 eV in a change of contact in spectra, against 0.20 for predicting no change, though it met the bar in devices and, over all the spectra, for a change of channel", "least_change_taken_as_resolved": "0.45 eV"}}, "failed": {"a barrier's change between two contacts, against spectra": "an error in a change of 0.23 eV, against a bar of 0.40 and 0.20 for predicting no change, though it beat that against devices"}}, "limits": "This is an ideal, clean and static contact to an undoped sheet, unlike a metal that is evaporated straight onto one. The free sheet's edges are moved rigidly, which leaves out the contact's screening of the gap and the mixing of their states. Barriers read from transistors can be far lower. Only pure Fe, Co and Ni have spin, and no charge density wave is looked for, though a contact's free top layer can relax into one. The sheet can shift one thin slab's work function by up to about 0.3 eV.", "caution": "Some of these results are doubtful; see the notes after them.", "definitions": "The electron barrier is the sheet's conduction edge less the Fermi level, and the hole barrier the Fermi level less its valence edge. The spacing is between the two facing planes of atoms. The work of separation parts the two without letting either relax.", "free_sheet": {"structure": "1T", "lattice_A": [3.684, 3.684], "ionisation_energy_eV": 5.874, "electron_affinity_eV": 4.133}, "values": {"electron_barrier_eV": 0.648, "hole_barrier_eV": 1.093, "work_function_of_slab_underside_eV": 4.638, "vacuum_level_change_on_adding_sheet_eV": 0.12, "rigid_work_of_separation_J_per_m2": 0.703, "spacing_between_outer_planes_A": 2.716}, "cells": [{"contact_thickness": "5 planes", "contact_strains": [0.0444, 0.0049], "area_A2": 58.78, "weight": 0.5, "values": {"electron_barrier_eV": 0.658, "hole_barrier_eV": 1.083, "work_function_of_slab_underside_eV": 4.653, "vacuum_level_change_on_adding_sheet_eV": 0.114, "rigid_work_of_separation_J_per_m2": 0.704, "spacing_between_outer_planes_A": 2.715}, "largest_force_eV_per_A": 0.007, "structure_from_learned_potential": {"cell_A": [[0.0, 6.382, 0.0], [-9.211, -3.191, 0.0], [0.0, 0.0, 27.975]], "symbols": ["Pt", "Se", "Se", "Pt", "Se", "Se", "Pt", "Se", "Se", "Pt", "Se", "Se", "Pt", "Se", "Se", "Ti", "Ti", "Ti", "Ti", "Ti", "Ti", "C", "C", "C", "C", "C", "C", "Ti", "Ti", "Ti", "Ti", "Ti", "Ti", "C", "C", "C", "C", "C", "C", "Ti", "Ti", "Ti", "Ti", "Ti", "Ti", "C", "C", "C", "C", "C", "C", "Ti", "Ti", "Ti", "Ti", "Ti", "Ti", "C", "C", "C", "C", "C", "C", "Ti", "Ti", "Ti", "Ti", "Ti", "Ti", "C", "C", "C", "C", "C", "C"], "positions_A": [[-7.376, 5.375, 19.639], [-7.395, 7.528, 20.937], [-5.578, 6.436, 18.313], [-3.692, 5.368, 19.619], [-3.691, 7.49, 20.974], [-1.911, 6.479, 18.293], [-5.54, 8.559, 19.617], [-5.542, 10.68, 20.975], [-3.654, 9.629, 18.31], [-0.009, 5.368, 19.557], [-0.011, 7.459, 20.957], [1.889, 6.48, 18.291], [-1.856, 8.566, 19.638], [-1.838, 10.718, 20.938], [-0.011, 9.597, 18.3], [0.001, -0.004, 15.507], [-3.056, 0.002, 15.528], [-6.129, 0.001, 15.542], [0.001, 3.184, 15.547], [-3.08, 3.191, 15.542], [-6.154, 3.193, 15.528], [-7.681, -1.578, 15.559], [-1.53, 1.612, 15.56], [-4.6, 1.597, 15.569], [-7.674, 1.588, 15.568], [-1.537, 4.779, 15.568], [-4.611, 4.789, 15.57], [-7.676, 1.595, 13.441], [-1.535, 4.786, 13.441], [-4.606, 4.786, 13.441], [-7.676, -1.595, 13.441], [-1.535, 1.595, 13.441], [-4.606, 1.595, 13.441], [-6.141, 3.191, 13.454], [0.0, 0.0, 13.454], [-3.07, 0.0, 13.454], [-6.141, 0.0, 13.454], [0.0, 3.191, 13.454], [-3.07, 3.191, 13.454], [-6.141, 0.0, 11.298], [0.0, 3.191, 11.298], [-3.07, 3.191, 11.298], [-6.141, 3.191, 11.298], [0.0, 0.0, 11.298], [-3.07, 0.0, 11.298], [-4.606, 1.595, 11.294], [-7.676, 1.595, 11.294], [-1.535, 4.786, 11.294], [-4.606, -1.595, 11.294], [-7.676, -1.595, 11.294], [-1.535, 1.595, 11.294], [-4.606, -1.595, 9.159], [-7.676, -1.595, 9.159], [-1.535, 1.595, 9.159], [-4.606, 1.595, 9.159], [-7.676, 1.595, 9.159], [-1.535, 4.786, 9.159], [-3.07, 0.0, 9.15], [-6.141, 0.0, 9.15], [0.0, 3.191, 9.15], [-3.07, 3.191, 9.15], [-6.141, 3.191, 9.15], [0.0, 6.382, 9.15], [-3.07, 3.191, 7.092], [-6.141, 3.191, 7.092], [0.0, 0.0, 7.092], [-3.07, 0.0, 7.092], [-6.141, 0.0, 7.092], [0.0, 3.191, 7.092], [-1.535, 4.786, 7.0], [-4.606, -1.595, 7.0], [-7.676, -1.595, 7.0], [-1.535, 1.595, 7.0], [-4.606, 1.595, 7.0], [-7.676, 1.595, 7.0]]}, "structure_after_dft": {"cell_A": [[0.0, 6.382, 0.0], [-9.211, -3.191, 0.0], [0.0, 0.0, 27.975]], "symbols": ["Pt", "Se", "Se", "Pt", "Se", "Se", "Pt", "Se", "Se", "Pt", "Se", "Se", "Pt", "Se", "Se", "Ti", "Ti", "Ti", "Ti", "Ti", "Ti", "C", "C", "C", "C", "C", "C", "Ti", "Ti", "Ti", "Ti", "Ti", "Ti", "C", "C", "C", "C", "C", "C", "Ti", "Ti", "Ti", "Ti", "Ti", "Ti", "C", "C", "C", "C", "C", "C", "Ti", "Ti", "Ti", "Ti", "Ti", "Ti", "C", "C", "C", "C", "C", "C", "Ti", "Ti", "Ti", "Ti", "Ti", "Ti", "C", "C", "C", "C", "C", "C"], "positions_A": [[-7.38, 5.333, 19.612], [-7.399, 7.498, 20.898], [-5.576, 6.397, 18.281], [-3.699, 5.33, 19.59], [-3.69, 7.453, 20.94], [-1.91, 6.436, 18.247], [-5.531, 8.52, 19.589], [-5.54, 10.643, 20.94], [-3.654, 9.589, 18.281], [-0.01, 5.333, 19.524], [-0.009, 7.424, 20.927], [1.89, 6.438, 18.246], [-1.85, 8.524, 19.612], [-1.831, 10.688, 20.899], [-0.009, 9.564, 18.272], [0.0, -0.002, 15.494], [-3.047, 0.005, 15.52], [-6.12, 0.006, 15.535], [-0.0, 3.19, 15.536], [-3.091, 3.197, 15.535], [-6.164, 3.195, 15.52], [-7.679, -1.588, 15.574], [-1.533, 1.603, 15.574], [-4.61, 1.598, 15.582], [-7.68, 1.592, 15.577], [-1.53, 4.783, 15.578], [-4.602, 4.79, 15.583], [-7.676, 1.595, 13.432], [-1.535, 4.786, 13.432], [-4.606, 4.786, 13.432], [-7.676, -1.595, 13.432], [-1.535, 1.595, 13.432], [-4.606, 1.595, 13.432], [-6.141, 3.191, 13.456], [0.0, 0.0, 13.456], [-3.07, 0.0, 13.456], [-6.141, 0.0, 13.456], [0.0, 3.191, 13.456], [-3.07, 3.191, 13.456], [-6.141, 0.0, 11.306], [0.0, 3.191, 11.306], [-3.07, 3.191, 11.306], [-6.141, 3.191, 11.306], [0.0, 0.0, 11.306], [-3.07, 0.0, 11.306], [-4.606, 1.595, 11.305], [-7.676, 1.595, 11.305], [-1.535, 4.786, 11.305], [-4.606, -1.595, 11.305], [-7.676, -1.595, 11.305], [-1.535, 1.595, 11.305], [-4.606, -1.595, 9.181], [-7.676, -1.595, 9.181], [-1.535, 1.595, 9.181], [-4.606, 1.595, 9.181], [-7.676, 1.595, 9.181], [-1.535, 4.786, 9.181], [-3.07, 0.0, 9.158], [-6.141, 0.0, 9.158], [0.0, 3.191, 9.158], [-3.07, 3.191, 9.158], [-6.141, 3.191, 9.158], [0.0, 6.382, 9.158], [-3.07, 3.191, 7.111], [-6.141, 3.191, 7.111], [0.0, 0.0, 7.111], [-3.07, 0.0, 7.111], [-6.141, 0.0, 7.111], [0.0, 3.191, 7.111], [-1.535, 4.786, 7.018], [-4.606, -1.595, 7.018], [-7.676, -1.595, 7.018], [-1.535, 1.595, 7.018], [-4.606, 1.595, 7.018], [-7.676, 1.595, 7.018]]}}, {"contact_thickness": "6 planes", "contact_strains": [0.0444, 0.0049], "area_A2": 58.78, "weight": 0.5, "values": {"electron_barrier_eV": 0.639, "hole_barrier_eV": 1.103, "work_function_of_slab_underside_eV": 4.624, "vacuum_level_change_on_adding_sheet_eV": 0.126, "rigid_work_of_separation_J_per_m2": 0.702, "spacing_between_outer_planes_A": 2.717}, "largest_force_eV_per_A": 0.04, "structure_from_learned_potential": {"cell_A": [[0.0, 6.382, 0.0], [-9.211, -3.191, 0.0], [0.0, 0.0, 30.124]], "symbols": ["Pt", "Se", "Se", "Pt", "Se", "Se", "Pt", "Se", "Se", "Pt", "Se", "Se", "Pt", "Se", "Se", "Ti", "Ti", "Ti", "Ti", "Ti", "Ti", "C", "C", "C", "C", "C", "C", "Ti", "Ti", "Ti", "Ti", "Ti", "Ti", "C", "C", "C", "C", "C", "C", "Ti", "Ti", "Ti", "Ti", "Ti", "Ti", "C", "C", "C", "C", "C", "C", "Ti", "Ti", "Ti", "Ti", "Ti", "Ti", "C", "C", "C", "C", "C", "C", "Ti", "Ti", "Ti", "Ti", "Ti", "Ti", "C", "C", "C", "C", "C", "C", "Ti", "Ti", "Ti", "Ti", "Ti", "Ti", "C", "C", "C", "C", "C", "C"], "positions_A": [[-15.94, 2.177, 21.767], [-15.94, 4.296, 23.124], [-14.156, 3.29, 20.445], [-12.258, 2.178, 21.71], [-12.259, 4.27, 23.11], [-10.359, 3.287, 20.442], [-14.104, 5.376, 21.791], [-14.087, 7.529, 23.089], [-12.263, 6.407, 20.451], [-8.577, 2.177, 21.768], [-8.579, 4.299, 23.123], [-6.692, 3.244, 20.461], [-10.414, 5.375, 21.788], [-10.432, 7.526, 23.088], [-8.617, 6.437, 20.462], [-0.012, 0.002, 17.679], [-3.07, -0.005, 17.657], [-6.127, 0.002, 17.677], [0.012, 3.192, 17.691], [-3.068, 3.184, 17.696], [-6.149, 3.191, 17.692], [-7.681, -1.594, 17.72], [-1.54, 1.612, 17.711], [-4.601, 1.612, 17.711], [-7.671, 1.599, 17.72], [-1.534, 4.778, 17.718], [-4.607, 4.778, 17.72], [-7.676, 1.595, 15.588], [-1.535, 4.786, 15.588], [-4.606, 4.786, 15.588], [-7.676, -1.595, 15.588], [-1.535, 1.595, 15.588], [-4.606, 1.595, 15.588], [-6.141, 3.191, 15.605], [0.0, 0.0, 15.605], [-3.07, 0.0, 15.605], [-6.141, 0.0, 15.605], [0.0, 3.191, 15.605], [-3.07, 3.191, 15.605], [-6.141, 0.0, 13.449], [0.0, 3.191, 13.449], [-3.07, 3.191, 13.449], [-6.141, 3.191, 13.449], [0.0, 0.0, 13.449], [-3.07, 0.0, 13.449], [-4.606, 1.595, 13.448], [-7.676, 1.595, 13.448], [-1.535, 4.786, 13.448], [-4.606, -1.595, 13.448], [-7.676, -1.595, 13.448], [-1.535, 1.595, 13.448], [-4.606, -1.595, 11.298], [-7.676, -1.595, 11.298], [-1.535, 1.595, 11.298], [-4.606, 1.595, 11.298], [-7.676, 1.595, 11.298], [-1.535, 4.786, 11.298], [-3.07, 0.0, 11.294], [-6.141, 0.0, 11.294], [0.0, 3.191, 11.294], [-3.07, 3.191, 11.294], [-6.141, 3.191, 11.294], [0.0, 6.382, 11.294], [-3.07, 3.191, 9.162], [-6.141, 3.191, 9.162], [0.0, 0.0, 9.162], [-3.07, 0.0, 9.162], [-6.141, 0.0, 9.162], [0.0, 3.191, 9.162], [-1.535, 4.786, 9.15], [-4.606, -1.595, 9.15], [-7.676, -1.595, 9.15], [-1.535, 1.595, 9.15], [-4.606, 1.595, 9.15], [-7.676, 1.595, 9.15], [-1.535, 1.595, 7.092], [-4.606, 1.595, 7.092], [-7.676, 1.595, 7.092], [-1.535, 4.786, 7.092], [-4.606, -1.595, 7.092], [-7.676, -1.595, 7.092], [0.0, 3.191, 7.0], [-3.07, 3.191, 7.0], [-6.141, 3.191, 7.0], [0.0, 0.0, 7.0], [-3.07, 0.0, 7.0], [-6.141, 0.0, 7.0]]}, "structure_after_dft": {"cell_A": [[0.0, 6.382, 0.0], [-9.211, -3.191, 0.0], [0.0, 0.0, 30.124]], "symbols": ["Pt", "Se", "Se", "Pt", "Se", "Se", "Pt", "Se", "Se", "Pt", "Se", "Se", "Pt", "Se", "Se", "Ti", "Ti", "Ti", "Ti", "Ti", "Ti", "C", "C", "C", "C", "C", "C", "Ti", "Ti", "Ti", "Ti", "Ti", "Ti", "C", "C", "C", "C", "C", "C", "Ti", "Ti", "Ti", "Ti", "Ti", "Ti", "C", "C", "C", "C", "C", "C", "Ti", "Ti", "Ti", "Ti", "Ti", "Ti", "C", "C", "C", "C", "C", "C", "Ti", "Ti", "Ti", "Ti", "Ti", "Ti", "C", "C", "C", "C", "C", "C", "Ti", "Ti", "Ti", "Ti", "Ti", "Ti", "C", "C", "C", "C", "C", "C"], "positions_A": [[-15.948, 2.151, 21.727], [-15.941, 4.272, 23.08], [-14.156, 3.26, 20.39], [-12.26, 2.155, 21.666], [-12.26, 4.245, 23.068], [-10.36, 3.258, 20.39], [-14.101, 5.346, 21.753], [-14.083, 7.512, 23.039], [-12.262, 6.386, 20.412], [-8.572, 2.151, 21.73], [-8.578, 4.275, 23.078], [-6.695, 3.218, 20.422], [-10.42, 5.346, 21.751], [-10.439, 7.509, 23.04], [-8.617, 6.411, 20.42], [-0.027, 0.006, 17.657], [-3.071, -0.001, 17.631], [-6.115, 0.006, 17.655], [0.024, 3.198, 17.672], [-3.069, 3.191, 17.672], [-6.163, 3.197, 17.672], [-7.673, -1.592, 17.724], [-1.538, 1.603, 17.715], [-4.603, 1.604, 17.714], [-7.679, 1.599, 17.723], [-1.539, 4.784, 17.719], [-4.603, 4.784, 17.718], [-7.676, 1.595, 15.57], [-1.535, 4.786, 15.57], [-4.606, 4.786, 15.57], [-7.676, -1.595, 15.57], [-1.535, 1.595, 15.57], [-4.606, 1.595, 15.57], [-6.141, 3.191, 15.596], [0.0, 0.0, 15.596], [-3.07, 0.0, 15.596], [-6.141, 0.0, 15.596], [0.0, 3.191, 15.596], [-3.07, 3.191, 15.596], [-6.141, 0.0, 13.445], [0.0, 3.191, 13.445], [-3.07, 3.191, 13.445], [-6.141, 3.191, 13.445], [0.0, 0.0, 13.445], [-3.07, 0.0, 13.445], [-4.606, 1.595, 13.456], [-7.676, 1.595, 13.456], [-1.535, 4.786, 13.456], [-4.606, -1.595, 13.456], [-7.676, -1.595, 13.456], [-1.535, 1.595, 13.456], [-4.606, -1.595, 11.315], [-7.676, -1.595, 11.315], [-1.535, 1.595, 11.315], [-4.606, 1.595, 11.315], [-7.676, 1.595, 11.315], [-1.535, 4.786, 11.315], [-3.07, 0.0, 11.304], [-6.141, 0.0, 11.304], [0.0, 3.191, 11.304], [-3.07, 3.191, 11.304], [-6.141, 3.191, 11.304], [0.0, 6.382, 11.304], [-3.07, 3.191, 9.19], [-6.141, 3.191, 9.19], [0.0, 0.0, 9.19], [-3.07, 0.0, 9.19], [-6.141, 0.0, 9.19], [0.0, 3.191, 9.19], [-1.535, 4.786, 9.166], [-4.606, -1.595, 9.166], [-7.676, -1.595, 9.166], [-1.535, 1.595, 9.166], [-4.606, 1.595, 9.166], [-7.676, 1.595, 9.166], [-1.535, 1.595, 7.12], [-4.606, 1.595, 7.12], [-7.676, 1.595, 7.12], [-1.535, 4.786, 7.12], [-4.606, -1.595, 7.12], [-7.676, -1.595, 7.12], [0.0, 3.191, 7.024], [-3.07, 3.191, 7.024], [-6.141, 3.191, 7.024], [0.0, 0.0, 7.024], [-3.07, 0.0, 7.024], [-6.141, 0.0, 7.024]]}}], "notes_on_the_results": {"notes": ["some of the sheet's atoms lie about a bond's length from the contact's, so mixed states may lie in its gap"]}, "run_times": ["starting structure from the learned potential PET-MAD, 2 runs (75 to 87 atoms): 44 to 54 s each on 16 vCPUs (AMD EPYC).", "r²SCAN+rVV10 relaxation in our DFT code, 2 runs (75 to 87 atoms): 136 to 138 s each on 16 vCPUs (AMD EPYC).", "r²SCAN+rVV10 single point in our DFT code, 2 runs (75 to 87 atoms): 94 to 129 s each on 60 vCPUs (AMD EPYC).", "r²SCAN+rVV10 single points on the whole and its two parts in our DFT code, 2 runs (75 to 87 atoms): 118 to 316 s each on 16 vCPUs (AMD EPYC)."]}